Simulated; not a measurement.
{"formula": "K2Co(SeO4)2·2H2O", "space_group": "P-1", "property": "infrared spectrum", "method": {"name": "r²SCAN+U (U = 2.3 eV on Co), from the harmonic vibrations at Γ and the Born charges, with those charges from Berry phases, and with the electronic permittivity in HSE06", "program": "dft", "known_error": "In our tests of r²SCAN on 200 measured infrared and Raman lines of 41 crystals, half of the frequencies were within 1.6% and nine in ten within 7%, soft ones worst, but no intensity was compared with a measurement; none of those tests was on a magnet."}, "notes": ["In our tests HSE06's electronic permittivity was 5% below the measured one in MnO, and 7 to 25% below PBEsol+U's in four oxides.", "By symmetry, the optical modes are 27Ag, seen in Raman spectra alone; and 27Au, seen in infrared spectra alone.", "Only a few kinds of bond are examined in naming a mode's motion, so it may also stretch others.", "The lines are at their harmonic, transverse frequencies. Stability away from Γ wasn't calculated. Intensities are areas, averaged over directions and for a mole of the formula as it's written. A relative one has the largest as 100, and is null where symmetry forbids the line. Only the main shares of the kinetic energy are given.", "Harmonic stretches of bonds to H lie several per cent above the real ones.", "The remaining notes are on the crystal's structure and ground state.", "In our tests on oxides, the gap in r²SCAN with a U missed measured ones by 0.5 eV on average, and was about as often too wide as too narrow.", "r²SCAN+U can choose the wrong magnetic order, or give one to a crystal that really has none."], "caution": "Some of these results are doubtful; see the notes after them.", "structure": {"cell": {"a": 5.56, "b": 6.56, "c": 7.462, "alpha": 111.35, "beta": 96.77, "gamma": 105.18}, "sites": [["K", "2i", 0.2732, 0.6796, 0.2637], ["Co", "1a", 0, 0, 0], ["H", "2i", 0.1388, 0.9853, 0.6896], ["H", "2i", 0.1484, 0.1508, 0.3884], ["Se", "2i", 0.3673, 0.6957, 0.7748], ["O", "2i", 0.0288, 0.0047, 0.2871], ["O", "2i", 0.1547, 0.7291, 0.9136], ["O", "2i", 0.2661, 0.4263, 0.6128], ["O", "2i", 0.3574, 0.2574, 0.0784], ["O", "2i", 0.4013, 0.8781, 0.6683]], "relaxed_in": "r²SCAN+U (U = 2.3 eV on Co)", "starting_structure": "a measured one from the Crystallography Open Database"}, "values": {"infrared_active_lines": 27, "strongest_line_cm-1": 3403, "its_intensity_km_per_mol": 2052, "total_intensity_km_per_mol": 10500, "highest_polar_longitudinal_frequency_cm-1": 3589, "lines": [{"frequency_cm-1": 53, "symmetry": "Ag", "relative_intensity": null, "raman_active": true, "kinetic_energy": "K 54%, O 35%"}, {"frequency_cm-1": 63, "symmetry": "Ag", "relative_intensity": null, "raman_active": true, "kinetic_energy": "O 50%, Se 42%", "motion": "shifts SeO₄ groups"}, {"frequency_cm-1": 93, "symmetry": "Au", "relative_intensity": 3, "raman_active": false, "kinetic_energy": "K 45%, O 44%"}, {"frequency_cm-1": 96, "symmetry": "Ag", "relative_intensity": null, "raman_active": true, "kinetic_energy": "Se 35%, K 33%, O 32%", "motion": "shifts SeO₄ groups"}, {"frequency_cm-1": 100, "symmetry": "Au", "relative_intensity": 3, "raman_active": false, "kinetic_energy": "O 43%, K 43%"}, {"frequency_cm-1": 117, "symmetry": "Ag", "relative_intensity": null, "raman_active": true, "kinetic_energy": "O 62%, Se 30%"}, {"frequency_cm-1": 117, "symmetry": "Au", "relative_intensity": 0, "raman_active": false, "kinetic_energy": "O 72%, K 18%", "motion": "turns SeO₄ groups"}, {"frequency_cm-1": 127, "symmetry": "Ag", "relative_intensity": null, "raman_active": true, "kinetic_energy": "K 64%, O 28%"}, {"frequency_cm-1": 135, "symmetry": "Au", "relative_intensity": 0, "raman_active": false, "kinetic_energy": "K 41%, Co 34%, O 20%"}, {"frequency_cm-1": 140, "symmetry": "Ag", "relative_intensity": null, "raman_active": true, "kinetic_energy": "O 49%, K 46%"}, {"frequency_cm-1": 146, "symmetry": "Ag", "relative_intensity": null, "raman_active": true, "kinetic_energy": "K 46%, O 28%, Se 24%"}, {"frequency_cm-1": 152, "symmetry": "Au", "relative_intensity": 6, "raman_active": false, "kinetic_energy": "K 58%, O 16%"}, {"frequency_cm-1": 166, "symmetry": "Au", "relative_intensity": 5, "raman_active": false, "kinetic_energy": "O 45%, K 30%, Co 16%"}, {"frequency_cm-1": 168, "symmetry": "Ag", "relative_intensity": null, "raman_active": true, "kinetic_energy": "O 86%"}, {"frequency_cm-1": 187, "symmetry": "Au", "relative_intensity": 7, "raman_active": false, "kinetic_energy": "O 50%, Co 37%"}, {"frequency_cm-1": 193, "symmetry": "Ag", "relative_intensity": null, "raman_active": true, "kinetic_energy": "O 64%, K 26%"}, {"frequency_cm-1": 206, "symmetry": "Au", "relative_intensity": 8, "raman_active": false, "kinetic_energy": "O 61%, Co 26%"}, {"frequency_cm-1": 214, "symmetry": "Ag", "relative_intensity": null, "raman_active": true, "kinetic_energy": "O 84%", "motion": "shifts H₂O groups"}, {"frequency_cm-1": 215, "symmetry": "Au", "relative_intensity": 3, "raman_active": false, "kinetic_energy": "Co 44%, O 36%, Se 16%"}, {"frequency_cm-1": 225, "symmetry": "Au", "relative_intensity": 3, "raman_active": false, "kinetic_energy": "O 77%"}, {"frequency_cm-1": 247, "symmetry": "Ag", "relative_intensity": null, "raman_active": true, "kinetic_energy": "O 86%", "motion": "shifts H₂O groups"}, {"frequency_cm-1": 265, "symmetry": "Au", "relative_intensity": 0, "raman_active": false, "kinetic_energy": "O 78%", "motion": "shifts H₂O groups"}, {"frequency_cm-1": 317, "symmetry": "Ag", "relative_intensity": null, "raman_active": true, "kinetic_energy": "O 93%"}, {"frequency_cm-1": 323, "symmetry": "Ag", "relative_intensity": null, "raman_active": true, "kinetic_energy": "O 94%", "motion": "bends SeO₄ groups"}, {"frequency_cm-1": 339, "symmetry": "Au", "relative_intensity": 2, "raman_active": false, "kinetic_energy": "O 94%", "motion": "bends SeO₄ groups"}, {"frequency_cm-1": 358, "symmetry": "Au", "relative_intensity": 1, "raman_active": false, "kinetic_energy": "O 69%, Co 26%", "motion": "stretches Co–O"}, {"frequency_cm-1": 366, "symmetry": "Ag", "relative_intensity": null, "raman_active": true, "kinetic_energy": "O 98%", "motion": "bends SeO₄ groups"}, {"frequency_cm-1": 377, "symmetry": "Au", "relative_intensity": 14, "raman_active": false, "kinetic_energy": "O 74%, Se 24%", "motion": "bends SeO₄ groups"}, {"frequency_cm-1": 391, "symmetry": "Au", "relative_intensity": 21, "raman_active": false, "kinetic_energy": "O 76%, Se 19%", "motion": "bends SeO₄ groups"}, {"frequency_cm-1": 398, "symmetry": "Ag", "relative_intensity": null, "raman_active": true, "kinetic_energy": "O 73%, Se 22%", "motion": "bends SeO₄ groups"}, {"frequency_cm-1": 399, "symmetry": "Au", "relative_intensity": 1, "raman_active": false, "kinetic_energy": "O 89%", "motion": "bends SeO₄ groups"}, {"frequency_cm-1": 411, "symmetry": "Ag", "relative_intensity": null, "raman_active": true, "kinetic_energy": "O 71%, Se 19%", "motion": "bends SeO₄ groups"}, {"frequency_cm-1": 438, "symmetry": "Ag", "relative_intensity": null, "raman_active": true, "kinetic_energy": "O 56%, H 35%", "motion": "bends SeO₄ groups"}, {"frequency_cm-1": 459, "symmetry": "Au", "relative_intensity": 19, "raman_active": false, "kinetic_energy": "O 71%", "motion": "bends SeO₄ groups"}, {"frequency_cm-1": 485, "symmetry": "Au", "relative_intensity": 5, "raman_active": false, "kinetic_energy": "H 82%", "motion": "turns H₂O groups"}, {"frequency_cm-1": 496, "symmetry": "Ag", "relative_intensity": null, "raman_active": true, "kinetic_energy": "H 47%, O 47%"}, {"frequency_cm-1": 758, "symmetry": "Ag", "relative_intensity": null, "raman_active": true, "kinetic_energy": "H 94%", "motion": "turns H₂O groups"}, {"frequency_cm-1": 774, "symmetry": "Au", "relative_intensity": 20, "raman_active": false, "kinetic_energy": "H 89%", "motion": "turns H₂O groups"}, {"frequency_cm-1": 792, "symmetry": "Ag", "relative_intensity": null, "raman_active": true, "kinetic_energy": "O 80%, Se 20%", "motion": "stretches Se–O antisymmetrically"}, {"frequency_cm-1": 798, "symmetry": "Au", "relative_intensity": 62, "raman_active": false, "kinetic_energy": "O 75%, Se 17%", "motion": "stretches Se–O antisymmetrically"}, {"frequency_cm-1": 821, "symmetry": "Au", "relative_intensity": 23, "raman_active": false, "kinetic_energy": "O 88%", "motion": "stretches Se–O"}, {"frequency_cm-1": 826, "symmetry": "Ag", "relative_intensity": null, "raman_active": true, "kinetic_energy": "O 96%", "motion": "stretches Se–O"}, {"frequency_cm-1": 848, "symmetry": "Au", "relative_intensity": 39, "raman_active": false, "kinetic_energy": "O 66%, H 20%", "motion": "stretches Se–O antisymmetrically"}, {"frequency_cm-1": 863, "symmetry": "Ag", "relative_intensity": null, "raman_active": true, "kinetic_energy": "O 78%, Se 21%", "motion": "stretches Se–O antisymmetrically"}, {"frequency_cm-1": 872, "symmetry": "Au", "relative_intensity": 20, "raman_active": false, "kinetic_energy": "O 48%, H 41%", "motion": "stretches Se–O antisymmetrically"}, {"frequency_cm-1": 887, "symmetry": "Ag", "relative_intensity": null, "raman_active": true, "kinetic_energy": "O 52%, H 37%", "motion": "stretches Se–O antisymmetrically"}, {"frequency_cm-1": 910, "symmetry": "Au", "relative_intensity": 21, "raman_active": false, "kinetic_energy": "O 61%, H 22%, Se 16%", "motion": "stretches Se–O antisymmetrically"}, {"frequency_cm-1": 922, "symmetry": "Ag", "relative_intensity": null, "raman_active": true, "kinetic_energy": "H 56%, O 36%", "motion": "turns H₂O groups"}, {"frequency_cm-1": 1645, "symmetry": "Ag", "relative_intensity": null, "raman_active": true, "kinetic_energy": "H 93%", "motion": "bends H₂O groups"}, {"frequency_cm-1": 1648, "symmetry": "Au", "relative_intensity": 27, "raman_active": false, "kinetic_energy": "H 93%", "motion": "bends H₂O groups"}, {"frequency_cm-1": 3402, "symmetry": "Ag", "relative_intensity": null, "raman_active": true, "kinetic_energy": "H 94%", "motion": "stretches O–H"}, {"frequency_cm-1": 3403, "symmetry": "Au", "relative_intensity": 100, "raman_active": false, "kinetic_energy": "H 94%", "motion": "stretches O–H"}, {"frequency_cm-1": 3564, "symmetry": "Ag", "relative_intensity": null, "raman_active": true, "kinetic_energy": "H 94%", "motion": "stretches O–H"}, {"frequency_cm-1": 3565, "symmetry": "Au", "relative_intensity": 99, "raman_active": false, "kinetic_energy": "H 94%", "motion": "stretches O–H"}]}, "ground_state": {"method": "r²SCAN+U", "program": "dft", "energy_above_hull_meV_per_atom": 0, "magnetic_order": "antiferromagnetic"}, "notes_on_the_results": {"notes": ["The second strongest line, at 3565 cm⁻¹, is 99% as strong as the strongest, so a small error could make them change places.", "The Born charges, as means over directions and each element's atoms, are 1.22 for K, 2.23 for Co, 0.60 for H, 3.18 for Se and −1.35 for O. A line's dipole needn't follow from the mean Born charges, since their principal values run from 1.45 to 2.82 for Co, from 0.34 to 1.10 for H and from −2.33 to −0.87 for O."]}, "run_times": {"this_property": ["r²SCAN+U finite-difference Γ-point phonons with their ground state (38 atoms, 3×3×3 k-mesh, spin-polarised): 22 min on 16 vCPUs (AMD EPYC).", "r²SCAN+U single point with Berry-phase polarisation, 58 runs (38 atoms, 3×3×3 k-mesh, spin-polarised): 9 to 46 s each on 16 vCPUs (AMD EPYC), summing to 33 min.", "HSE06 single point (38 atoms, 8 k-points, spin-polarised): 8.4 min on 16 vCPUs (AMD EPYC).", "HSE06 DFPT permittivity and Born charges with their ground state (38 atoms, 8 k-points, further k-points of its own for the field's response, spin-polarised): 8.6 min on 32 vCPUs (AMD EPYC).", "Together these used 22 vCPU-hours."]}}